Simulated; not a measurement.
{"formula": "Sc2Te", "space_group": "C2/m", "property": "Bader charges", "method": {"name": "r²SCAN+rVV10, with Bader's analysis of the density", "program": "our DFT code", "known_error": "In our tests on over 100 crystals, our DFT code's and VASP's mean charges of an element differed by 0.01 e in the median, and by about 0.3 e at most, in perchlorates, where our DFT code's match a calculation with all the electrons."}, "notes": ["Sites are numbered by element in the order of the structure's list, and are given only where an element's atoms differ by 0.05 e or more.", "A Bader charge is not an oxidation state: in a salt it's usually smaller, and in an alloy it also counts how the atoms share the space.", "Our own script averages the atoms' charges, and gives any maximum of the density on a bond between two like atoms of a non-metal or metalloid to those atoms.", "Electrons between the atoms, as in an electride, count as an atom's unless the density has a maximum there.", "The values leave out spin–orbit coupling."], "caution": "The crystal's structure or ground state is in some doubt; see the notes after the results.", "structure": {"cell": {"a": 15.238, "b": 3.928, "c": 10.543, "beta": 93.2}, "sites": [["Sc", "4i", 0.0802, 0, 0.4182], ["Sc", "4i", 0.2007, 0, 0.1303], ["Sc", "4i", 0.2536, 0, 0.6138], ["Sc", "4i", 0.4049, 0, 0.3409], ["Te", "4i", 0.159, 0, 0.8604], ["Te", "4i", 0.4247, 0, 0.7952]], "relaxed_in": "r²SCAN+rVV10", "starting_structure": "a calculated one from the Alexandria database"}, "values": {"mean_charges_e": {"Sc": 0.73, "Te": -1.46}, "charges_of_unlike_sites_e": {"Sc1": 0.17, "Sc2": 1.28, "Sc3": 0.51, "Sc4": 0.95, "Te1": -1.49, "Te2": -1.43}, "mean_basin_volumes_Å3": {"Sc": 18.7, "Te": 41.3}}, "ground_state": {"method": "r²SCAN+rVV10", "program": "our DFT code", "energy_above_hull_meV_per_atom": 74, "magnetic_order": "ferromagnetic", "kind_of_order_is_decided_in_this_method": false}, "notes_on_the_results": {"notes": ["The remaining notes are on the crystal's structure and ground state.", "The crystal lies 74 meV per atom above another structure of this formula, one from the Materials Project in space group Pnma.", "The magnetic order is undecided, since the lowest states are too close to rank with confidence. DFT often gives a metal weak moments that the real one lacks, so this one's may not be real."]}, "run_times": {"this_property": ["Our DFT code, r²SCAN+rVV10 single point with Bader charges (12 atoms, 320 k-points, spin-polarised): 1.8 min on 16 vCPUs (AMD EPYC)."]}}